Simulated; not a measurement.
{"formula": "SrLaPt2", "space_group": "P4/mmm", "property": "electric field gradients and quadrupole couplings", "method": {"name": "r²SCAN", "program": "dft", "known_error": "These runs use's own PAW data, which differ from the ground state's."}, "notes": ["The gradients are for atoms at rest. Vzz is the tensor's principal value of largest size. A coupling is the size of eQVzz/h, for the isotope's tabulated quadrupole moment Q (Stone, IAEA, INDC(NDS)-0833, 2021).", "Spin–orbit coupling is left out, which can move the gradients at and beside Pt. In our tests it moved some heavy elements' by next to nothing, and Bi's in Bi₂Se₃ by over half.", "We haven't compared a gradient at Pt with measurement, so the known error doesn't cover it."], "caution": "Some of these results are doubtful; see the notes after them.", "structure": {"cell": {"a": 3.67, "c": 7.334}, "sites": [["Sr", "1a", 0, 0, 0], ["La", "1b", 0, 0, 0.5], ["Pt", "2h", 0.5, 0.5, 0.2776]], "relaxed_in": "r²SCAN", "starting_structure": "a guess, made by putting other elements into a known structure and scaling its cell"}, "values": {"sites": {"Sr": {"Vzz_1e21_V_per_m2": 0.01}, "La": {"Vzz_1e21_V_per_m2": 3.42, "asymmetry": 0.0, "isotope": "139La", "quadrupole_coupling_size_MHz": 17.0, "highest_NQR_line_MHz": 3.65}, "Pt": {"Vzz_1e21_V_per_m2": -5.03, "asymmetry": 0.0, "Vzz_axis": "along c (towards a neighbouring Pt)"}}}, "ground_state": {"method": "r²SCAN", "program": "dft", "energy_above_hull_meV_per_atom": 62, "magnetic_order": "none"}, "notes_on_the_results": {"notes": ["By Löwdin's projections in the DFT code, Pt's d orbitals hold 9.10 electrons, and dxy + dx²−y² − (dxz + dyz)/2 − dz² is −0.01, with z along the axis of Vzz. These counts move charge from anions to cations, so they compare only between sites with like neighbours, and to about 0.03 electron. A positive imbalance makes Vzz more positive, but uneven p orbitals, which aren't counted, often outweigh it.", "The gradient at Pt is what is left of large parts that cancel.", "At Sr and La, a coarser mesh of k-points may change the gradient by up to a quarter, or by 0.04 × 10²¹ V/m² where it is small.", "At Sr the asymmetry comes out as 0.00, and 87Sr's coupling and highest NQR line as 0.092 and 0.015 MHz. Only Vzz is given as a value, and it shows only that the gradient is near zero, since in a metal so small a one may be mostly the k-mesh's noise.", "The remaining notes are on the crystal's structure and ground state.", "The crystal lies 62 meV per atom above another structure of this formula, one built by analogy with a form of SrLaGa₂, in space group P2_1/m."]}, "run_times": {"this_property": ["r²SCAN single point with electric field gradients (4 atoms, 9,900 k-points): 4.5 min on 4 vCPUs (Intel Xeon).", "r²SCAN single point with electric field gradients on a coarser k-mesh as a check (4 atoms, 3,872 k-points): 77 s on 4 vCPUs (Intel Xeon).", "r²SCAN single point (4 atoms, 2,028 k-points): 39 s on 4 vCPUs (Intel Xeon).", "Together these used 26 vCPU-minutes."]}}